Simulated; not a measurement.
{"formula": "Ba2MoO5", "space_group": "Pna2_1", "property": "spin–orbit splittings at the band edges", "method": {"name": "r²SCAN with spin–orbit coupling", "program": "dft", "known_error": "In our tests on 11 semiconductors with no atom heavier than tellurium, r²SCAN's split-off energies were typically 5% under the measured ones (in Carrier and Wei, arXiv:cond-mat/0403409), while its gaps are usually too narrow, and its spin splittings have had only one test against measurement (Sakano et al., arXiv:1205.3005)."}, "notes": ["The bands, and so the gap, were made self-consistent with spin–orbit coupling, with no atom moved.", "Coordinates of k are in the reciprocal axes of the conventional cell.", "The remaining notes are on the crystal's structure and ground state.", "In a wide-gap oxide of Ti, V, Nb, Ta, Mo or W, the gap in r²SCAN is typically 0 to 15% below the measured edge of absorption, by our tests."], "structure": {"cell": {"a": 7.474, "b": 11.373, "c": 5.825}, "sites": [["Ba", "4a", 0.0228, 0.2123, 0.0045], ["Ba", "4a", 0.1898, 0.4158, 0.5], ["Mo", "4a", 0.1894, 0.0692, 0.5054], ["O", "4a", 0.0138, 0.0029, 0.7158], ["O", "4a", 0.0354, 0.1958, 0.4754], ["O", "4a", 0.1638, 0.6192, 0.2282], ["O", "4a", 0.182, 0.6138, 0.7467], ["O", "4a", 0.2249, 0.4101, 0.9716]], "relaxed_in": "r²SCAN", "starting_structure": "a guess, made by putting other elements into another crystal's structure, and relaxing or resizing it with learned potentials"}, "values": {"r²SCAN_gap_without_the_coupling_eV": 3.15, "r²SCAN_gap_with_the_coupling_eV": 3.14, "valence_top_at": "near k = (0, 0, 0.42)", "conduction_bottom_at": "near k = (0.5, 0.5, 0.04)", "valence_spin_splitting_meV": 0, "conduction_spin_splitting_meV": 0}, "ground_state": {"method": "r²SCAN", "program": "dft", "energy_above_hull_meV_per_atom": 0, "magnetic_order": "none"}, "notes_on_the_results": {"notes": ["Without the coupling, neither edge is a threefold level that lies clear of the other bands, so no split-off energy is given.", "Spins at the valence edge: the band's two branches lie within 1 meV of each other. The edge lies 0.090 Å⁻¹ from the zone-boundary point k = (0, 0, 0.5), where time reversal makes them meet, and 7.9 meV higher than the band there. That is more than the splitting, so the edge has been moved by something else, and no linear coefficient describes it.", "Spins at the conduction edge: the band's two branches lie within 1 meV of each other. The edge lies 0.045 Å⁻¹ from the zone-boundary point k = (0.5, 0.5, 0), where time reversal makes them meet, and 7.2 meV lower than the band there. That is more than the splitting, so the edge has been moved by something else, and no linear coefficient describes it."]}, "run_times": {"this_property": ["r²SCAN+SOC single point with band energies (32 atoms, 16 k-points, with a search for the band edges over many further k-points): 2.8 min on 16 vCPUs (AMD EPYC)."]}}